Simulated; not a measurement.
{"stack_from_the_bottom_up": "Rh(111) | Mo-terminated Mo3Al(001)", "subject": "The electrical resistance and the adhesion of a clean, sharp join of two conductors, as at the floor of a via in a chip's wiring.", "series": ["Sharp joins with Rh(111) (what changes is the other conductor, and with it the match of the lattices)", "Sharp joins with Mo-terminated Mo3Al(001) (what changes is the other conductor, and with it the match of the lattices)"], "method": {"structure": "Plane-wave PAW r²SCAN in our DFT code, at 0 K, with a smooth cutoff centred on 450 eV and no spin–orbit coupling. The slab has 135 atoms and 96 Å², with vacuum beyond it and a dipole correction. Its crystals share one plane lattice, at which each bulk was relaxed along the normal. Each lead's outer planes keep that bulk's spacing, and the upper ones move as one block. The rest was relaxed with 10 k-points in the plane and 0.2 eV of Gaussian smearing, without spin.", "search": "The learned potentials PET-MAD-XS and PET-MAD proposed forms, in 630 relaxations and short anneals. Those varied each crystal's translation and twin, and the number of each lead's atoms at its face (by whole formula units), which come from or go to its bulk. 2 of 2 independent searches ended within 0.01 J/m² of PET-MAD's lowest. r²SCAN relaxed 5 forms, and the lowest that kept both leads' crystals whole is given, whose start PET-MAD had put 0.07 J/m² over its own. The faces, their terminations and orientation, and the repeat were chosen, and not searched. Each material's atoms were kept near their own face, so deeper mixing and reaction weren't tried.", "resistance": "Landauer transmission at zero bias between two semi-infinite perfect crystals, from plane-wave PAW DFT in our DFT code, in r²SCAN, PBEsol and LAK (the meta-GGA of Lebeda, Aschebrock and Kümmel), all on one structure. The junction's potential comes from a slab of 306 atoms, with about 15 Å or more of each crystal, k-points that span 38 Å or more, a Gaussian smearing of 0.1 eV and no search for lower electronic states. Each crystal's potential comes from a bulk run of its own. The plane waves fade out smoothly around 450 eV in r²SCAN, 360 eV in PBEsol and 570 eV in LAK. The conductance per area, G, is averaged over the electrons' energies at 300 K, with the atoms at rest, and is summed over 52 inequivalent k-points in r²SCAN, on a fixed mesh of 10×10. With G₁ and G₂ the perfect crystals' ballistic conductances, the specific resistance is 1/G − (1/G₁ + 1/G₂)/2, a formula that takes the arriving electrons' directions to be randomised. 1 fΩ m² is 10⁻¹⁵ Ω m².", "adhesion": "The work of adhesion parts two materials. A bare lead is left with a perfect, pure face, for which any atoms come from or go to its bulk. Each half keeps the stack's plane lattice, and was shaken and relaxed by r²SCAN, with no search for reconstructions. The energies are single points with 20 k-points and 0.15 eV of smearing, extrapolated to none, each with a search for lower electronic states, which tries other magnetic orders in r²SCAN only. PBEsol and RPBE use r²SCAN's structures, scaled evenly to their own mean volume of the two leads."}, "checks_and_errors": {"resistance": "This method missed its lab check. On sharp joins of 27 pairs of elemental metals, the main method differed from the resistances measured in cold, mostly sputtered multilayers by a factor of 1.8 on average, with 16 too high, and several off by over threefold. A magnet counted by a quarter of the sum of its two spins' resistances. Without the 4 pairs that mix most in those samples the mean factor was 1.6. Where two pairs' measurements differ by over 75%, it ordered them rightly 83% of the time. Through a layer of h-BN it was many orders of magnitude under the one measurement, whose transferred sheet may not have been in clean contact. We found no usable measurement for a conducting liner, a residue or a compound's join. As a second code, SIESTA with TBtrans repeated 88 of our smaller junctions in PBEsol, on the same structures and by the same formula. Of those, 53 had a liner or residue, and 81 were drawn at random. It gave no result on 2 more. It hadn't finished 2 more. Our DFT code's whole resistance differed from SIESTA's by a median 1.9%, and by at most 17%.", "adhesion": "Works of adhesion missed our lab check, on 12 similar pairs, nearly all with Cu. Clean cells at 0 K differed from the measurements, most of which were made hot, by 99% of their size on average (10 too high).", "our_tests_of_these_stacks": "In 12 stacks, longer leads with refined k-points moved the resistance by under 4%, but by 9% through graphene. In eight, denser k-points moved the work by under 1%. Relaxing 4 Å more of each lead moved the work by up to 3%, and the resistance by up to 4% in six joins and by 5, 9 and 21% through three crystalline films. In 12 joins drawn at random, a search of twice the effort from another seed found a form over 0.01 J/m² lower once, by 0.02 J/m². Another orientation can change both values far more. ", "limits": "A real join is often rough, mixed or contaminated. A small repeat has no widely spaced misfit dislocations, and fixes the crystals' orientation and strain."}, "layers_in_r²SCAN": {"lower Rh": {"crystal": "fcc", "surface_cells": 15, "principal_strains_in_the_plane_percent": [2.1, 0.1], "strain_along_the_normal_percent": -0.6}, "upper Mo3Al": {"crystal": "A15", "surface_cells": 4, "principal_strains_in_the_plane_percent": [-0.1, -2.0], "strain_along_the_normal_percent": 0.6, "least_angle_between_its_closest_rows_and_those_of_the_crystal_below_deg": 14}, "atoms_added_to_the_lower_and_the_upper_lead's_perfect_face": [-4, 0]}, "resistance": {"by_method": {"r²SCAN": {"specific_resistance_fOhm_m2": 1.79, "conductance_per_fOhm_m2": 0.3397, "perfect_crystal's_ballistic_conductance_per_fOhm_m2": {"lower Rh": 2.19, "upper Mo3Al": 0.541}, "percent_of_channels_reflected": {"lower Rh": 84.5, "upper Mo3Al": 37.2}, "percent_that_must_reflect_for_want_of_a_channel_at_the_same_wavevector_of_this_cell": {"lower Rh": 75.0, "upper Mo3Al": 0.0}, "change_in_the_resistance_on_every_other_k_point_percent": 1.7}, "PBEsol": {"specific_resistance_fOhm_m2": 1.79, "conductance_per_fOhm_m2": 0.3388, "perfect_crystal's_ballistic_conductance_per_fOhm_m2": {"lower Rh": 2.18, "upper Mo3Al": 0.536}, "percent_of_channels_reflected": {"lower Rh": 84.4, "upper Mo3Al": 36.8}, "percent_that_must_reflect_for_want_of_a_channel_at_the_same_wavevector_of_this_cell": {"lower Rh": 75.0, "upper Mo3Al": 0.0}, "change_in_the_resistance_on_every_other_k_point_percent": 0.8}, "LAK": {"specific_resistance_fOhm_m2": 1.78, "conductance_per_fOhm_m2": 0.3428, "perfect_crystal's_ballistic_conductance_per_fOhm_m2": {"lower Rh": 2.21, "upper Mo3Al": 0.551}, "percent_of_channels_reflected": {"lower Rh": 84.5, "upper Mo3Al": 37.8}, "percent_that_must_reflect_for_want_of_a_channel_at_the_same_wavevector_of_this_cell": {"lower Rh": 75.0, "upper Mo3Al": 0.0}, "change_in_the_resistance_on_every_other_k_point_percent": 1.5}}, "range_across_methods_as_percent_of_their_mean": 0.4, "what_it_adds_to_a_via_of_10_by_10_nm_in_r²SCAN_ohm": 17.9, "specific_resistance_if_the_join_scattered_every_electron_at_random_from_r²SCAN's_leads_fOhm_m2": 1.15}, "adhesion": {"lower Rh | upper Mo3Al": {"work_of_adhesion_J_m2": {"r²SCAN": 4.88, "PBEsol": 5.21, "RPBE": 4.16}, "work_functions_of_the_parted_faces_in_r²SCAN_eV": {"lower half": 5.1, "upper half": 4.16}}}, "other_low_forms": [{"r²SCAN_energy_over_the_given_form_J_m2": 0.013, "atoms_added_to_the_lower_and_the_upper_lead's_perfect_face": [-3, 0], "r²SCAN_specific_resistance_fOhm_m2": 1.81}], "with_copper_for_comparison": {"Cu(111) | Rh(111)": {"specific_resistance_fOhm_m2": {"r²SCAN": 0.422, "PBEsol": 0.427, "LAK": 0.418}, "work_of_adhesion_J_m2": {"r²SCAN": 3.27, "PBEsol": 3.48, "RPBE": 2.46}}, "Cu(111) | Mo-terminated Mo3Al(001)": {"specific_resistance_fOhm_m2": {"r²SCAN": 2.19, "PBEsol": 2.26, "LAK": 2.11}, "work_of_adhesion_J_m2": {"r²SCAN": 3.64, "PBEsol": 3.88, "RPBE": 2.92}}}, "bonds_and_charges_in_r²SCAN": {"lower Rh | upper Mo3Al": {"spacing_of_the_two_first_layers_A": 0.14, "their_ranges_of_heights_A": [0.33, 0.75], "pairs_of_the_two_materials": {"Rh-Al": {"shortest_A": 2.36, "within_3.16_A": {"per_nm2": 9.4, "mean_A": 2.65}}, "Rh-Mo": {"shortest_A": 2.48, "within_3.44_A": {"per_nm2": 60.5, "mean_A": 2.81}}}, "atoms_at_the_interface": {"lower Rh": {"Rh": {"atoms": 11, "mean_hirshfeld_moment_muB": -0.01}}, "upper Mo3Al": {"Mo": {"atoms": 4, "mean_hirshfeld_moment_muB": 0.03}}}}, "the leads' deeper relaxed planes": {"lower Rh": {"Rh": {"atoms": 30, "mean_hirshfeld_moment_muB": -0.07}}, "upper Mo3Al": {"Al": {"atoms": 8, "mean_hirshfeld_moment_muB": 0.0}, "Mo": {"atoms": 24, "mean_hirshfeld_moment_muB": 0.0}}}}, "notes": ["The first layers of the lower Rh and the upper Mo3Al interlock, with mean heights under 0.5 Å apart, so that interface has one mixed layer.", "r²SCAN found moments of up to 0.4 μB in the stack, 0.5 μB in the lower half and 0.2 μB in the upper half, counting the slab's far faces. The other methods' single points lost them, so those moments may be an artefact of r²SCAN."], "structure": {"about": "The relaxed slab. Its first 30 atoms and its next 28 are perfect crystal, which the lower and the upper lead continue.", "cell_A": [[9.791, 0.0, 0.0], [0.1863, 9.7874, 0.0], [0.0, 0.0, 33.0]], "atoms_A": [["Rh", 8.138, 6.062, 8.682], ["Rh", 8.84, 8.672, 8.682], ["Rh", 9.356, 1.494, 8.682], ["Rh", 0.268, 4.104, 8.682], ["Rh", 0.97, 6.714, 8.682], ["Rh", 1.673, 9.324, 8.682], ["Rh", 2.189, 2.147, 8.682], ["Rh", 2.891, 4.757, 8.682], ["Rh", 3.594, 7.367, 8.682], ["Rh", 4.11, 0.19, 8.682], ["Rh", 4.812, 2.799, 8.682], ["Rh", 5.514, 5.409, 8.682], ["Rh", 6.217, 8.019, 8.682], ["Rh", 6.733, 0.842, 8.682], ["Rh", 7.435, 3.452, 8.682], ["Rh", 7.725, 7.577, 6.5], ["Rh", 8.241, 0.4, 6.5], ["Rh", 8.943, 3.01, 6.5], ["Rh", 9.645, 5.62, 6.5], ["Rh", 0.557, 8.23, 6.5], ["Rh", 1.073, 1.053, 6.5], ["Rh", 1.775, 3.662, 6.5], ["Rh", 2.478, 6.272, 6.5], ["Rh", 3.18, 8.882, 6.5], ["Rh", 3.696, 1.705, 6.5], ["Rh", 4.399, 4.315, 6.5], ["Rh", 5.101, 6.925, 6.5], ["Rh", 5.804, 9.535, 6.5], ["Rh", 6.32, 2.358, 6.5], ["Rh", 7.022, 4.967, 6.5], ["Al", 3.245, 3.652, 22.345], ["Al", 8.141, 3.652, 22.345], ["Al", 3.339, 8.546, 22.345], ["Al", 8.234, 8.546, 22.345], ["Mo", 5.673, 2.427, 22.345], ["Mo", 0.778, 2.427, 22.345], ["Mo", 5.766, 7.321, 22.345], ["Mo", 0.871, 7.321, 22.345], ["Mo", 5.713, 4.877, 22.345], ["Mo", 0.818, 4.877, 22.345], ["Mo", 5.806, 9.771, 22.345], ["Mo", 0.911, 9.771, 22.345], ["Mo", 3.199, 1.205, 23.589], ["Mo", 8.094, 1.205, 23.589], ["Mo", 3.292, 6.099, 23.589], ["Mo", 8.187, 6.099, 23.589], ["Al", 5.647, 1.205, 24.833], ["Al", 0.751, 1.205, 24.833], ["Al", 5.74, 6.099, 24.833], ["Al", 0.844, 6.099, 24.833], ["Mo", 2.023, 3.649, 24.833], ["Mo", 6.918, 3.649, 24.833], ["Mo", 2.116, 8.543, 24.833], ["Mo", 7.011, 8.543, 24.833], ["Mo", 4.468, 3.655, 24.833], ["Mo", 9.364, 3.655, 24.833], ["Mo", 4.561, 8.549, 24.833], ["Mo", 9.457, 8.549, 24.833], ["Rh", 5.597, 5.533, 15.099], ["Rh", 3.655, 7.327, 15.296], ["Rh", 4.113, 0.316, 15.384], ["Rh", 6.326, 8.122, 15.233], ["Rh", 4.719, 2.938, 15.243], ["Rh", 7.382, 3.51, 15.201], ["Rh", 8.961, 8.641, 15.165], ["Rh", 9.272, 1.496, 15.434], ["Rh", 0.279, 4.001, 15.226], ["Rh", 0.985, 6.565, 15.122], ["Rh", 1.714, 9.261, 15.189], ["Rh", 8.934, 3.026, 13.019], ["Rh", 9.625, 5.616, 13.026], ["Rh", 0.608, 8.224, 12.979], ["Rh", 1.081, 1.086, 13.107], ["Rh", 1.827, 3.651, 13.125], ["Rh", 2.503, 6.287, 13.014], ["Rh", 3.24, 8.899, 13.037], ["Rh", 3.713, 1.734, 13.059], ["Rh", 4.412, 4.371, 13.032], ["Rh", 5.141, 7.0, 12.995], ["Rh", 5.815, 9.588, 13.095], ["Rh", 6.32, 2.352, 13.074], ["Rh", 7.063, 4.993, 13.011], ["Rh", 7.772, 7.568, 13.048], ["Rh", 8.263, 0.405, 13.057], ["Rh", 8.558, 4.532, 10.839], ["Rh", 9.255, 7.154, 10.83], ["Rh", 9.954, 9.749, 10.81], ["Rh", 0.67, 2.569, 10.845], ["Rh", 1.386, 5.2, 10.822], ["Rh", 2.094, 7.828, 10.814], ["Rh", 2.593, 0.636, 10.856], ["Rh", 3.3, 3.245, 10.846], ["Rh", 4.014, 5.86, 10.823], ["Rh", 4.709, 8.46, 10.81], ["Rh", 5.224, 1.284, 10.835], ["Rh", 5.937, 3.903, 10.807], ["Rh", 6.637, 6.51, 10.834], ["Rh", 7.325, 9.121, 10.847], ["Rh", 7.839, 1.928, 10.839], ["Mo", 2.22, 2.041, 15.255], ["Mo", 6.834, 0.854, 15.189], ["Mo", 2.93, 4.91, 15.153], ["Mo", 8.196, 6.106, 15.899], ["Al", 3.319, 3.571, 17.406], ["Al", 8.259, 3.649, 17.384], ["Al", 3.243, 8.623, 17.313], ["Al", 8.101, 8.555, 17.377], ["Mo", 5.767, 2.336, 17.511], ["Mo", 0.852, 2.503, 17.544], ["Mo", 5.682, 7.23, 17.468], ["Mo", 0.777, 7.422, 17.47], ["Mo", 5.756, 4.777, 17.459], ["Mo", 0.889, 4.977, 17.485], ["Mo", 5.751, 9.718, 17.522], ["Mo", 0.627, 0.077, 17.478], ["Mo", 3.184, 1.201, 18.541], ["Mo", 8.101, 1.199, 18.514], ["Mo", 3.289, 6.092, 18.446], ["Mo", 8.173, 6.105, 18.524], ["Al", 5.646, 1.189, 19.926], ["Al", 0.748, 1.21, 19.924], ["Al", 5.73, 6.08, 19.895], ["Al", 0.848, 6.117, 19.898], ["Mo", 2.041, 3.669, 19.887], ["Mo", 6.941, 3.648, 19.868], ["Mo", 2.106, 8.55, 19.836], ["Mo", 6.993, 8.52, 19.874], ["Mo", 4.484, 3.647, 19.859], ["Mo", 9.378, 3.677, 19.87], ["Mo", 4.538, 8.527, 19.846], ["Mo", 9.432, 8.546, 19.862], ["Mo", 3.2, 1.203, 21.089], ["Mo", 8.093, 1.206, 21.087], ["Mo", 3.29, 6.1, 21.07], ["Mo", 8.188, 6.099, 21.106]]}, "run_times": ["r²SCAN relaxation of a bulk crystal, in our DFT code (1 atoms): 4 s on 8 vCPUs (AMD EPYC).", "r²SCAN relaxation of a bulk crystal, in our DFT code (8 atoms): 6 s on 16 vCPUs (AMD EPYC).", "r²SCAN relaxation of the bulk crystals on their common plane lattice, in our DFT code (1 atoms): 261 s on 16 vCPUs (Intel Xeon).", "search for the stack's forms with the learned potentials PET-MAD-XS and PET-MAD, 2 runs (136 atoms): 1,493 to 1,875 s each on 16 vCPUs (AMD EPYC).", "r²SCAN relaxation of the stack, in our DFT code, 5 runs (135 to 136 atoms): 475 to 2,109 s each on 16 vCPUs (AMD EPYC, Intel Xeon).", "r²SCAN single point of a strained bulk crystal, in our DFT code (1 atoms): 63 s on 16 vCPUs (AMD EPYC).", "r²SCAN single point, in our DFT code, 2 runs (135 to 136 atoms): 9,874 to 15,401 s each on 32 vCPUs (Intel Xeon).", "r²SCAN relaxation of one of the parted halves, in our DFT code, 3 runs (64 to 75 atoms): 114 to 766 s each on 16 vCPUs (Intel Xeon).", "r²SCAN single point, in our DFT code, 2 runs (64 to 75 atoms): 3,485 to 7,637 s each on 16 vCPUs (Intel Xeon).", "r²SCAN single point, in our DFT code, in which at least one calculation stopped for want of memory (75 atoms): 3,226 s on 16 vCPUs (Intel Xeon).", "r²SCAN single point, in our DFT code (75 atoms): 73 s on one H100.", "PBEsol relaxation of a bulk crystal, in our DFT code (1 atoms): 9 s on 8 vCPUs (AMD EPYC).", "PBEsol relaxation of a bulk crystal, in our DFT code (8 atoms): 10 s on 16 vCPUs (Intel Xeon).", "PBEsol single point, in our DFT code, 2 runs (64 to 75 atoms): 709 to 936 s each on 16 vCPUs (Intel Xeon).", "RPBE relaxation of a bulk crystal, in our DFT code (1 atoms): 6 s on 8 vCPUs (AMD EPYC).", "RPBE relaxation of a bulk crystal, in our DFT code (8 atoms): 9 s on 16 vCPUs (AMD EPYC).", "RPBE single point, in our DFT code, 2 runs (64 to 75 atoms): 426 to 3,106 s each on 16 vCPUs (Intel Xeon).", "PBEsol single point, in our DFT code (135 atoms): 32 s on one H100.", "RPBE single point, in our DFT code (135 atoms): 37 s on one H100.", "PBEsol single point of a strained bulk crystal, in our DFT code (1 atoms): 979 s on 16 vCPUs (Intel Xeon).", "RPBE single point of a strained bulk crystal, in our DFT code (1 atoms): 98 s on 16 vCPUs (Intel Xeon).", "r²SCAN transmission in our DFT code, 2 runs (306 to 307 atoms): 225 to 233 s each on one H100.", "PBEsol transmission in our DFT code (306 atoms): 199 s on one H100.", "LAK transmission in our DFT code (306 atoms): 251 s on one H100."]}